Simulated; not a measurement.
{"formula": "AgCrSe2", "space_group": "R3m", "property": "band gap", "method": {"name": "HSE06, without phonons or spin–orbit coupling", "program": "dft", "known_error": "In our tests on 44 magnetic insulators of 3d metals, HSE06 missed the measured gap, mostly an edge of absorption, by 0.7 eV on average, and was usually too wide."}, "notes": ["Whether the gap is direct is judged in the zone of the magnetic cell, which is twice as large as the crystal's primitive cell and folds its bands.", "HSE06 can open a false gap in a magnetic chalcogenide, pnictide or intermetallic compound of V, Cr, Fe, Co or Ni that is really a metal, or make a real gap far too wide: in one of our tests three times the measured one.", "The remaining notes are on the crystal's structure and ground state.", "r²SCAN can choose the wrong magnetic order, or give one to a crystal that really has none."], "caution": "The crystal's structure or ground state is in some doubt; see the notes after the results.", "values": {"band_gap_eV": 1.25, "gap_type": "indirect", "least_direct_gap_eV": 1.92}, "measured": ["Measured: band gap 0.5 eV (ordered layered phase, single crystal, optical conductivity from reflectivity).", "Measured on CrAgSe2 (R3m): smallest direct gap 0.84 eV (film, 100 nm, optical absorption edge)."], "structure": {"cell": {"a": 3.73, "c": 21.102}, "sites": [["Ag", "3a", 0, 0, 0], ["Cr", "3a", 0, 0, 0.151], ["Se", "3a", 0, 0, 0.4169], ["Se", "3a", 0, 0, 0.8801]], "relaxed_in": "r²SCAN", "starting_structure": "a measured one from the Crystallography Open Database"}, "ground_state": {"method": "r²SCAN", "program": "dft", "energy_above_hull_meV_per_atom": 0, "band_gap_eV": 0.83, "magnetic_order": "antiferromagnetic"}, "notes_on_the_results": {"notes": ["The remaining notes are on the crystal's structure and ground state.", "Learned potentials relaxed some other structures of this formula and put them higher, and DFT didn't calculate them, so one may still be lower."]}, "run_times": {"this_property": ["HSE06 single point with band energies, 2 runs (8 atoms, 49 k-points, bands at 3 k-points, spin-polarised): 63 to 66 s each on 16 vCPUs (AMD EPYC).", "PBEsol+U single point, 6 runs (8 atoms, 16 k-points, spin-polarised): 4 to 7 s each on 4 vCPUs, summing to 27 s.", "PBEsol+U search for the lowest filling of the orbitals (8 atoms, 16 k-points, spin-polarised, light settings): 3 s on 4 vCPUs (AMD EPYC).", "Together these used 36 vCPU-minutes."]}}